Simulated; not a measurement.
{"material": "amorphous SiO₂/largely crystalline HfO₂ with an oxide layer of 75% Ta and 25% Sc", "family": "dipole layers between amorphous silica and largely crystalline hafnia", "design": {"dopant": "Sc", "codopant": "Ta", "share": 75}, "added_cations_1e14_per_cm2": {"Sc": 1.81, "Ta": 5.44}, "method": "Learned potentials made this structure. NEP89 quenched the two films, and PET-MAD relaxed them, and then, with every mass set to 25 u, melted the middle of the stack at 5000 K, held it at 3200 K for 4.5 ps, cooled it to 1400 K in 9 ps and then to 100 K, and relaxed it. r²SCAN at 500 eV (PAW, Γ point, dipole correction) then relaxed it for up to 12 steps, towards 0.12 eV/Å. Atoms tagged 0 stayed where the potentials put them, and those tagged 2 moved as one body. The undoped stacks' and crystalline oxides' values were calculated beforehand in the DFT code, with the same PAW files. A threshold shift is the vacuum step of a blank, which is the same stack with a layer of HfO₂, less this stack's.", "check_against_measurements": "This method missed its check: for six elements, differences between mean shifts were 0.32 V off, where 0.25 was allowed and predicting no change gives 0.44. That supports a large change's direction, and not its size. The other quantities are unchecked. Measured with Sc alone, in other stacks: −0.05 V for a whole film of its oxide, with fixed charge taken out (Adachi et al., ECS Transactions 11(4), 157, 2007).", "limits": "There is no silicon channel, gate metal or fixed charge, and the layer was put at the interface by hand. The potentials have no explicit long-range electrostatics. PET-MAD's energies favour large dipoles more than r²SCAN's do, so it probably exaggerates differences between layers. The slab's free faces can set its gap. The melt's height is fixed by an assumed volume for each oxide, which the added thickness mostly repeats.", "note": "This is one small glass. Its step scatters from glass to glass by 0.6 to 1.2 V, depending on the layer, so only the mean of many is a prediction. A state's shares are as the DFT code divides it among the atoms, and another division would give other shares.", "zero_of_the_shifts": "The blank only adds HfO₂ to HfO₂, which should shift nothing, yet its vacuum step lies 0.26 ± 0.05 V from that of the stack with no layer, for an unknown cause. So the zero of these shifts is unsure by about that much, and those from the blank were mostly more negative than the measured ones. This layer's mean shift is negative from the blank and positive from the stack with no layer, so the calculation doesn't show which way it moves a threshold.", "threshold_shift_of_all_cells_V": {"mean": -0.075, "standard_error": 0.071, "cells": 124, "mean_from_the_stack_with_no_layer": 0.193}, "r2SCAN": {"vacuum_step_hafnia_less_silica_eV": -1.771, "slab_gap_eV": 3.905, "highest_filled_state_shares": {"O": 0.95, "Si": 0.0, "Hf": 0.05, "Ta": 0.0, "Sc": 0.0}, "lowest_empty_state_shares": {"O": 0.34, "Si": 0.0, "Hf": 0.04, "Ta": 0.61, "Sc": 0.01}, "threshold_shift_V": 0.2, "largest_force_left_eV_per_angstrom": 0.119, "dopants": {"Sc": {"effective_coordination_number": 4.45, "oxygen_bond_angstrom": 2.054, "share_of_its_oxygens_on_Si": 0.38, "share_of_its_oxygens_on_Hf": 0.5}, "Ta": {"effective_coordination_number": 4.98, "oxygen_bond_angstrom": 1.937, "share_of_its_oxygens_on_Si": 0.2, "share_of_its_oxygens_on_Hf": 0.56}}, "Si_O_Si_bridges": 44, "oxygens_on_one_Si": 8, "O_O_bonds": 0}, "structure_from_the_learned_potentials": {"cell_angstrom": [10.5, 10.5, 29.0], "elements": "O Si Si O O Si Si O O Si O O O O O O Si Si O O O O O Si O O O O O Si O O Si Si Si O O O O O Si O Si O O Si O Si O O O O O O Si Si Si O Si O Si O O O O O Si Si Si O O O O O O O Hf O O Hf Hf O Hf O Hf O O Hf O O O Hf O O Hf O Hf O O Hf O O O O Hf O O O Hf Hf O O O Hf O Hf O Hf O O O Hf O Hf O Hf O O O Hf O O Hf O O Hf O Hf O O O Hf O O O O Ta Sc O O O O O O O Ta O O O O Ta Sc O Ta O Ta Ta O O O", "tags": "01110110100100100000110011110000010110001101001101000110001101001101100012212112121121211212222111121122221221122221211121122112121112212211212211111111111111111111111111", "positions_angstrom": [[3.617, 1.126, 7.238], [0.479, 0.807, 11.394], [7.082, 0.764, 11.328], [7.487, 0.705, 9.727], [2.63, 7.328, 5.411], [7.371, 3.632, 11.053], [2.583, 2.753, 11.129], [6.095, 4.151, 5.648], [8.333, 7.312, 10.632], [1.507, 3.139, 6.034], [9.418, 0.23, 5.865], [1.784, 7.935, 9.867], [2.141, 4.634, 5.795], [0.182, 6.115, 5.857], [2.879, 1.836, 9.806], [10.441, 2.784, 5.701], [6.279, 2.517, 5.838], [1.749, 6.162, 6.187], [7.219, 9.412, 6.716], [8.988, 1.961, 7.788], [2.413, 8.351, 12.532], [10.065, 0.352, 12.671], [2.459, 2.173, 5.137], [8.832, 9.543, 6.817], [8.444, 4.569, 10.224], [3.95, 9.026, 10.406], [6.718, 4.558, 12.165], [7.084, 2.212, 17.011], [9.32, 8.074, 6.421], [2.61, 7.685, 8.506], [4.846, 8.746, 6.178], [6.202, 2.205, 7.437], [6.778, 5.261, 6.638], [7.249, 8.008, 11.61], [9.443, 6.507, 6.793], [10.064, 1.201, 10.127], [7.907, 2.188, 11.716], [1.699, 2.822, 7.628], [9.465, 6.393, 8.424], [7.808, 2.2, 5.386], [0.935, 5.028, 11.694], [6.205, 3.078, 10.03], [3.26, 8.761, 5.954], [0.032, 5.987, 10.796], [5.09, 1.649, 5.121], [9.194, 1.832, 6.163], [1.913, 4.172, 10.723], [2.421, 8.876, 11.016], [9.324, 9.931, 8.316], [5.796, 7.385, 11.078], [3.969, 6.852, 8.82], [2.619, 8.9, 7.432], [6.53, 4.688, 8.138], [7.376, 9.645, 11.717], [2.602, 7.05, 13.509], [3.077, 2.262, 8.265], [6.088, 8.315, 7.084], [6.265, 6.781, 6.593], [9.141, 6.04, 9.986], [1.505, 10.162, 10.969], [3.602, 1.123, 5.607], [3.837, 2.978, 12.106], [8.343, 5.433, 6.294], [1.749, 6.509, 7.794], [5.695, 0.874, 14.756], [1.931, 7.256, 14.961], [5.746, 3.326, 8.515], [8.947, 0.857, 9.006], [4.917, 7.844, 9.796], [5.972, 8.356, 8.716], [3.092, 10.142, 5.104], [4.138, 3.494, 8.365], [9.317, 3.61, 18.827], [0.361, 7.823, 21.873], [0.41, 9.574, 23.827], [4.43, 4.513, 19.008], [1.776, 9.573, 22.352], [1.583, 7.751, 17.972], [3.93, 8.947, 16.541], [7.024, 2.566, 22.371], [0.392, 7.735, 19.774], [5.613, 0.821, 21.882], [0.794, 0.853, 19.269], [7.019, 4.921, 17.886], [9.616, 4.317, 23.463], [6.775, 6.213, 20.218], [8.468, 9.57, 23.893], [6.209, 4.328, 19.633], [6.57, 6.086, 15.34], [8.136, 4.316, 22.084], [8.774, 3.616, 15.683], [7.024, 6.067, 22.371], [3.211, 9.571, 23.887], [8.47, 6.07, 23.893], [1.775, 2.572, 22.35], [4.141, 9.56, 19.717], [2.062, 6.128, 16.61], [6.724, 9.565, 20.295], [3.147, 1.613, 14.379], [7.028, 9.568, 22.366], [3.968, 1.817, 19.536], [9.459, 0.789, 18.762], [5.654, 2.566, 23.843], [5.609, 4.316, 21.884], [1.774, 6.073, 22.352], [2.89, 7.823, 22.068], [6.564, 7.736, 18.073], [8.139, 7.818, 22.079], [9.614, 7.819, 23.462], [0.345, 4.496, 19.743], [4.153, 7.376, 18.499], [5.61, 7.812, 21.884], [8.469, 2.566, 23.896], [9.616, 0.819, 23.461], [5.655, 6.064, 23.843], [5.564, 8.011, 19.828], [0.359, 4.321, 21.871], [5.598, 0.773, 19.719], [5.526, 3.622, 14.409], [9.581, 6.041, 19.806], [0.412, 2.572, 23.828], [3.042, 3.24, 18.564], [1.463, 2.66, 20.047], [4.358, 4.32, 23.465], [5.654, 9.568, 23.834], [8.246, 6.705, 18.44], [9.268, 8.34, 18.907], [2.893, 0.82, 22.066], [5.821, 0.068, 17.883], [4.358, 7.819, 23.465], [1.566, 6.116, 20.317], [0.712, 2.124, 17.4], [9.101, 2.27, 17.446], [2.889, 4.325, 22.069], [0.41, 6.07, 23.829], [6.748, 0.211, 16.211], [0.364, 0.826, 21.871], [4.359, 0.819, 23.463], [9.38, 8.818, 14.472], [6.742, 2.471, 20.172], [8.141, 0.818, 22.076], [5.228, 7.375, 16.579], [3.212, 2.571, 23.879], [3.212, 6.073, 23.884], [1.22, 10.244, 15.357], [1.099, 4.717, 15.483], [4.803, 2.079, 13.555], [6.778, 3.992, 16.087], [1.424, 1.976, 11.941], [1.596, 4.722, 18.147], [0.386, 2.092, 14.814], [1.827, 5.845, 12.747], [5.67, 1.059, 12.087], [10.486, 4.058, 12.63], [9.253, 5.844, 14.228], [3.046, 9.042, 18.193], [3.947, 5.847, 16.388], [6.827, 8.675, 15.649], [4.17, 6.705, 13.624], [7.266, 7.357, 13.112], [1.934, 1.521, 15.917], [5.81, 5.702, 13.419], [2.175, 0.233, 17.743], [10.097, 0.071, 14.538], [3.286, 2.593, 16.736], [8.213, 7.36, 14.943], [10.165, 4.217, 14.494], [8.946, 6.833, 16.591], [1.43, 9.538, 20.034], [8.783, 0.619, 15.804]]}, "structure_after_r2SCAN": {"cell_angstrom": [10.5, 10.5, 29.0], "elements": "O Si Si O O Si Si O O Si O O O O O O Si Si O O O O O Si O O O O O Si O O Si Si Si O O O O O Si O Si O O Si O Si O O O O O O Si Si Si O Si O Si O O O O O Si Si Si O O O O O O O Hf O O Hf Hf O Hf O Hf O O Hf O O O Hf O O Hf O Hf O O Hf O O O O Hf O O O Hf Hf O O O Hf O Hf O Hf O O O Hf O Hf O Hf O O O Hf O O Hf O O Hf O Hf O O O Hf O O O O Ta Sc O O O O O O O Ta O O O O Ta Sc O Ta O Ta Ta O O O", "tags": "01110110100100100000110011110000010110001101001101000110001101001101100012212112121121211212222111121122221221122221211121122112121112212211212211111111111111111111111111", "positions_angstrom": [[3.617, 1.126, 7.238], [0.494, 0.796, 11.364], [7.102, 0.685, 11.28], [7.497, 0.682, 9.688], [2.63, 7.328, 5.411], [7.412, 3.57, 11.019], [2.651, 2.702, 11.118], [6.095, 4.151, 5.648], [8.349, 7.218, 10.619], [1.507, 3.139, 6.034], [9.418, 0.23, 5.865], [1.799, 7.903, 9.879], [2.141, 4.634, 5.795], [0.182, 6.115, 5.857], [2.936, 1.787, 9.796], [10.441, 2.784, 5.701], [6.279, 2.517, 5.838], [1.749, 6.162, 6.187], [7.219, 9.412, 6.716], [8.988, 1.961, 7.788], [2.469, 8.382, 12.516], [10.078, 0.338, 12.637], [2.459, 2.173, 5.137], [8.832, 9.543, 6.817], [8.501, 4.482, 10.186], [3.96, 9.031, 10.38], [6.804, 4.507, 12.142], [7.235, 2.096, 16.99], [9.32, 8.074, 6.421], [2.61, 7.685, 8.506], [4.846, 8.746, 6.178], [6.202, 2.205, 7.437], [6.778, 5.261, 6.638], [7.257, 7.934, 11.566], [9.443, 6.507, 6.793], [10.072, 1.224, 10.114], [7.901, 2.118, 11.706], [1.699, 2.822, 7.628], [9.465, 6.393, 8.424], [7.808, 2.2, 5.386], [1.041, 5.001, 11.62], [6.215, 3.058, 10.022], [3.26, 8.761, 5.954], [0.081, 5.921, 10.746], [5.09, 1.649, 5.121], [9.194, 1.832, 6.163], [2.021, 4.127, 10.672], [2.437, 8.878, 10.993], [9.324, 9.931, 8.316], [5.795, 7.343, 11.045], [3.969, 6.852, 8.82], [2.619, 8.9, 7.432], [6.53, 4.688, 8.138], [7.408, 9.57, 11.657], [2.689, 7.051, 13.436], [3.077, 2.262, 8.265], [6.088, 8.315, 7.084], [6.265, 6.781, 6.593], [9.174, 5.97, 9.966], [1.484, 10.136, 10.909], [3.602, 1.123, 5.607], [3.886, 2.921, 12.124], [8.343, 5.433, 6.294], [1.749, 6.509, 7.794], [5.986, 0.833, 14.623], [1.981, 7.218, 14.872], [5.746, 3.326, 8.515], [8.96, 0.857, 8.993], [4.917, 7.838, 9.783], [5.972, 8.356, 8.716], [3.092, 10.142, 5.104], [4.138, 3.494, 8.365], [9.467, 3.62, 18.671], [0.55, 7.802, 21.721], [0.599, 9.553, 23.676], [4.593, 4.448, 18.887], [1.965, 9.551, 22.201], [1.758, 7.696, 17.854], [4.078, 8.828, 16.398], [7.213, 2.544, 22.219], [0.557, 7.701, 19.625], [5.802, 0.799, 21.731], [0.992, 0.818, 19.179], [7.151, 4.859, 17.74], [9.805, 4.295, 23.311], [6.968, 6.178, 20.075], [8.657, 9.549, 23.741], [6.373, 4.297, 19.497], [6.687, 5.968, 15.253], [8.325, 4.294, 21.932], [8.894, 3.462, 15.589], [7.213, 6.045, 22.219], [3.4, 9.549, 23.735], [8.659, 6.048, 23.741], [1.964, 2.55, 22.198], [4.311, 9.502, 19.608], [2.174, 6.09, 16.491], [6.911, 9.549, 20.139], [3.332, 1.343, 14.321], [7.217, 9.546, 22.215], [4.104, 1.73, 19.308], [9.635, 0.767, 18.778], [5.843, 2.544, 23.692], [5.798, 4.294, 21.733], [1.963, 6.051, 22.201], [3.079, 7.801, 21.917], [6.75, 7.673, 17.939], [8.328, 7.796, 21.928], [9.803, 7.797, 23.311], [0.508, 4.464, 19.61], [4.339, 7.315, 18.382], [5.799, 7.79, 21.732], [8.658, 2.544, 23.744], [9.806, 0.798, 23.31], [5.844, 6.043, 23.692], [5.764, 7.989, 19.681], [0.548, 4.3, 21.719], [5.761, 0.743, 19.557], [5.589, 3.54, 14.36], [9.762, 6.02, 19.677], [0.601, 2.55, 23.676], [3.19, 3.209, 18.407], [1.655, 2.644, 19.928], [4.546, 4.298, 23.313], [5.843, 9.547, 23.682], [8.425, 6.64, 18.294], [9.452, 8.289, 18.708], [3.082, 0.799, 21.915], [5.912, -0.045, 17.741], [4.547, 7.797, 23.313], [1.744, 6.084, 20.169], [0.87, 2.023, 17.344], [9.251, 2.176, 17.404], [3.078, 4.303, 21.917], [0.599, 6.048, 23.677], [6.913, 0.092, 16.113], [0.553, 0.804, 21.719], [4.548, 0.797, 23.312], [9.498, 8.693, 14.342], [6.902, 2.435, 20.021], [8.33, 0.797, 21.924], [5.376, 7.265, 16.465], [3.401, 2.55, 23.728], [3.401, 6.052, 23.732], [1.337, 10.114, 15.265], [1.166, 4.688, 15.386], [4.914, 1.974, 13.495], [6.914, 3.846, 15.985], [1.484, 1.923, 11.916], [1.736, 4.673, 18.012], [0.557, 1.994, 14.754], [1.957, 5.849, 12.624], [5.663, 0.953, 11.984], [10.631, 3.997, 12.553], [9.296, 5.693, 14.099], [3.235, 8.971, 18.074], [4.043, 5.771, 16.273], [6.97, 8.566, 15.546], [4.258, 6.727, 13.598], [7.294, 7.275, 13.058], [2.083, 1.388, 15.834], [5.835, 5.601, 13.389], [2.371, 0.157, 17.591], [10.214, -0.057, 14.481], [3.383, 2.581, 16.569], [8.334, 7.237, 14.815], [10.273, 4.098, 14.406], [9.117, 6.726, 16.453], [1.628, 9.488, 19.9], [8.958, 0.472, 15.804]]}, "run_times": ["melt and quench of 2 cells with the learned potential PET-MAD, 64 runs (170 atoms): 2,195 to 5,505 s each on 4 vCPUs (AMD EPYC, Intel Xeon).", "r²SCAN relaxation, 126 runs (170 atoms): 146 to 971 s each on 16 vCPUs (AMD EPYC, Intel Xeon).", "HSE06 single point, 4 runs (170 atoms): 446 to 531 s each on 16 vCPUs (AMD EPYC)."]}